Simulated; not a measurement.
{"formula": "HgVSbI6", "space_group": "P312", "property": "magnetocrystalline anisotropy and orbital moments", "method": {"name": "r²SCAN with spin–orbit coupling, by second variation with a local stand-in for r²SCAN's exchange–correlation kernel in the spins' response", "program": "dft", "known_error": "On 20 ferromagnetic metals in our tests, given their measured structures and orders, it had the measured easy direction for 15 and the anisotropy constant within a factor of two for 10, but another order can reverse its sign."}, "notes": ["These values belong to the calculated collinear order, which may well not be the real one, and another order would have others.", "The finest k-mesh has 1,008 points, with 186 empty bands and a smearing of 0.1 eV.", "The remaining notes are on the crystal's structure and ground state.", "r²SCAN+U+rVV10 can choose the wrong magnetic order, or give one to a crystal that really has none."], "caution": "The crystal's structure or ground state is in some doubt; see the notes after the results.", "values": {"anisotropy_constant_MJ_per_m3": null}, "structure": {"cell": {"a": 7.429, "c": 7.101}, "sites": [["Hg", "1a", 0, 0, 0], ["V", "1d", "1/3", "2/3", 0.5], ["Sb", "1f", "2/3", "1/3", 0.5], ["I", "6l", 0.0145, 0.3623, 0.7391]], "relaxed_in": "r²SCAN+U+rVV10 (U = 1 eV on V)", "starting_structure": "a calculated one from the Alexandria database"}, "ground_state": {"method": "r²SCAN+U+rVV10", "program": "dft", "energy_above_hull_meV_per_atom": 112, "magnetic_order": "ferromagnetic", "kind_of_order_is_decided_in_this_method": false}, "notes_on_the_results": {"notes": ["None of the figures below is given as a value, since it is an oxide or a halide that comes out as a metal, which is often false and then spoils the anisotropy.", "Spin–orbit coupling is added to the collinear state by second variation. In r²SCAN the spin moments within atomic spheres are Hg −0.12, V 2.57 μB. This calculation leaves out the U, so its moments and gap differ from the ground state's. The net spin moment gives μ₀M = 0.09 T.", "The spins come out lying in the plane at right angles to [0.02 0 1]. Along [0.02 0 1] they cost 0.192 meV per magnetic atom more, so K = −0.091 MJ/m³, to within about 0.085 from the k-points and their smearing. The order has less symmetry than the crystal, and these directions are for one of its domains.", "Orbital moments within atomic spheres, in second variation, with the spins along [0.02 0 1] and then along [120], and positive where parallel to the atom's spin: V −0.016 and −0.004; I 0.003 and 0.004 μB.", "The remaining notes are on the crystal's structure and ground state.", "The crystal's relaxation moved far from the starting structure.", "The crystal's strongest bonds, judged by their lengths, formed layers before its relaxation, and now form a three-dimensional network.", "The magnetic order is undecided, since the lowest states are too close to rank with confidence.", "The crystal comes out as a metal with its U, which suits insulators: a U favours moments, and an order of charges or orbitals that would open a gap can be missed."]}, "run_times": {"this_property": ["r²SCAN single point with force-theorem magnetic anisotropy, 2 runs (9 atoms, 126 k-points, spin-polarised): 4.2 min and 13 min (1,008-point k-mesh for the non-self-consistent bands) on 16 vCPUs (Intel Xeon).", "pymatgen, Ewald sums of magnetic dipoles: 1 s on 4 vCPUs (Intel Xeon).", "Together these used 4.6 vCPU-hours."]}}